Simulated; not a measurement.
{"formula": "MnFeCl6", "space_group": "C2/m", "property": "effective masses", "method": {"name": "r²SCAN+U+rVV10 without spin–orbit coupling or phonons, as the bare bands' conductivity masses, averaged over each edge's carriers at 300 K", "program": "The DFT code and BoltzTraP2 26.3.1", "known_error": "We have no test on magnets, whose masses depend strongly on the functional and the U."}, "notes": ["A carrier's mass is the harmonic mean over directions.", "The distance to the next band is the least at one k-point, among the states within 0.1 eV of the edge.", "A density-of-states mass is that of one band with both spins which would hold as many carriers.", "The moments are held in their order, which a real crystal may have lost at 300 K. Another order, even of nearly the same energy, can halve or double a heavy mass.", "Values are capped at 50 mₑ. A heavier mass is only rough, and the interpolation's noise can make it far too light.", "These masses can depend strongly on the U, and with the same U two codes differed by a quarter in one of our tests. Real carriers in such a crystal may hop as small polarons, which are left out.", "Coordinates of k are in the reciprocal axes of the conventional cell.", "The remaining notes are on the crystal's structure and ground state.", "In our tests on five chlorides and bromides, the gap in r²SCAN with a U was up to 1.5 eV too narrow.", "r²SCAN+U+rVV10 can choose the wrong magnetic order, or give one to a crystal that really has none."], "caution": "Some of these results are doubtful; see the notes after them.", "values": {"electron_mass_mₑ": 2.3, "electron_masses_by_direction_mₑ": {"at 5° from [101]": 0.93, "along b": 5.5, "at 5° from [10−1]": 19}, "electron_mass_within_layers_mₑ": 1.8, "electron_density_of_states_mass_mₑ": 3.2, "effective_density_of_conduction_states_at_300_K_per_cm3": 1.4e+20, "conduction_bottom_at": "near k = (0, 0.8, 0.5)", "distance_to_the_next_conduction_band_of_its_spin_eV": 1.18, "distance_to_the_conduction_bottom_of_the_other_spin_eV": 2.39, "hole_mass_mₑ": 1.5, "hole_masses_by_direction_mₑ": {"along [101]": 0.67, "along [10−1]": 2.1, "along b": "over 50"}, "hole_mass_within_layers_mₑ": 1.0, "hole_density_of_states_mass_mₑ": 2.2, "effective_density_of_valence_states_at_300_K_per_cm3": 8.2e+19, "valence_top_at": "zone-boundary point k = (0, 1, 0)", "distance_to_the_next_valence_band_of_its_spin_eV": 0.37, "distance_to_the_valence_top_of_the_other_spin_eV": 0.17}, "structure": {"cell": {"a": 5.985, "b": 10.565, "c": 5.992, "beta": 109.33}, "sites": [["Mn", "2a", 0, 0, 0], ["Fe", "2d", 0, 0.5, 0.5], ["Cl", "4i", 0.266, 0, 0.7386], ["Cl", "8j", 0.2355, 0.1535, 0.2399]], "relaxed_in": "r²SCAN+U+rVV10 (U = 1.7 eV on Mn and 2.5 eV on Fe)", "starting_structure": "a calculated one from the Alexandria database"}, "ground_state": {"method": "r²SCAN+U+rVV10", "program": "dft", "energy_above_hull_meV_per_atom": 52, "magnetic_order": "ferrimagnetic"}, "notes_on_the_results": {"notes": ["Holes, whose edge lies at the zone-boundary point k = (0, 1, 0): 0.67 mₑ along [101], 2.11 along [10−1] and 110 along b, with a harmonic mean of 1.53. Within the layers the mass runs from 0.67 mₑ along [101] to 2.11 along [10−1], with a harmonic mean of 1.02. Their density-of-states mass, that of one band with both spins which would hold as many carriers as all their valleys do, is 2.21 mₑ. At the edge's own wavevector, the next band of its spin lies 0.56 eV lower. Among the states within 0.1 eV of the edge, that vertical distance falls to about 0.37 eV. The other spin's edge lies about 0.17 eV lower.", "HSE06 puts the conduction bottom at zone-boundary point k = (0, 1, 0.5), so the electrons' masses may differ from these.", "The gap of these bands, 0.49 eV, is well under HSE06's, 1.45, but HSE06 can overstate the gaps of such compounds, so either may be the nearer.", "The real crystal may be a metal, without these band edges."]}, "run_times": {"this_property": ["r²SCAN+U+rVV10 single point with band energies, 6 runs (8 atoms, 216 k-points, spin-polarised): from 10 s (bands at 320 k-points) to 23 s (bands at 302 k-points) on 16 vCPUs, summing to 89 s.", "BoltzTraP2, band interpolation and Boltzmann transport (8 atoms, 5 bands, 613 irreducible k-points): 6 s on 4 vCPUs (AMD EPYC).", "Together these used 24 vCPU-minutes."]}}